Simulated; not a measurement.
{"formula": "Ba3LaS4", "space_group": "P2/c", "property": "Seebeck coefficient against doping and temperature", "of": {"carriers": "holes"}, "method": {"name": "Boltzmann equation at a constant relaxation time, on r²SCAN's bands with spin–orbit coupling and without rVV10", "program": "The DFT code and BoltzTraP2 26.3.1", "known_error": "In our tests on six undoped semimetals at 300 K, it had the wrong sign in four, and missed the measured coefficients by 9 to 177 μV/K. In later tests with the DFT code on ScAs and WSi₂, whose bands overlap by over 1 eV, it had the right signs, and missed their small coefficients by up to 7 μV/K. Our only test on a doped crystal whose bands overlap by over 0.1 eV in r²SCAN was Cu₃SbSe₄, which is really a semiconductor, and there it missed measured coefficients by up to 340 μV/K."}, "notes": ["Each mass is that of one parabolic band with as many holes and the same conductivity or Seebeck coefficient. Those are of the holes alone, and count the undoped crystal's own among them. The Seebeck mass is null where no such band was found.", "The values without an axis are for grains of all orientations side by side. In so low a symmetry the axes are the conductivity's principal ones, which are found anew at each doping and temperature.", "While one sign of carrier conducts, the coefficient depends on how the relaxation time changes with energy, and not on its length. The second set of values has scattering in proportion to the density of states, which in doped crystals missed measurements by more, nearly always falling short, and sometimes had the wrong sign. Among undoped semimetals it had the measured sign in CoSi, NbP, NbAs, TaAs and ScAs, but on r²SCAN's bands not in Fe₂VAl.", "Doping only moves the Fermi level in the static crystal's bands, which is crude at 10²¹ per cm³. Phonon drag and polarons are left out, and whether the crystal can be so doped or so heated isn't calculated."], "caution": "Some of these results are doubtful; see the notes after them.", "values": {"seebeck_coefficient_microvolt_per_K": null}, "structure": {"cell": {"a": 7.665, "b": 8.827, "c": 7.601, "beta": 109.54}, "sites": [["Ba", "2e", 0, 0.1236, 0.25], ["Ba", "2e", 0, 0.6241, 0.25], ["Ba", "2f", 0.5, 0.376, 0.25], ["La", "2f", 0.5, 0.8767, 0.25], ["S", "4g", 0.2599, 0.361, 0.5128], ["S", "4g", 0.271, 0.1153, 0.9983]], "relaxed_in": "r²SCAN+rVV10", "starting_structure": "a calculated one from the Alexandria database"}, "ground_state": {"method": "r²SCAN+rVV10", "program": "dft", "energy_above_hull_meV_per_atom": 30, "magnetic_order": "none"}, "notes_on_the_results": {"notes": ["The interpolation misses further points by about 16 meV, which is more than our check allows. So the figures are only a guide, and aren't counted as this crystal's values.", "The undoped crystal's own electrons and holes change the coefficient by 10 μV/K or more up to 10²¹ per cm³ at 300 K, up to 10²¹ at 600 K and up to 10²¹ at 900 K, and the second set's often at heavier doping and lower temperature too. Those values, of which some even have their sign reversed, hang on the overlap, and on giving electrons and holes the same relaxation time. r²SCAN can close a real gap.", "The bands have an overlap of 1.22 eV, against an overlap of 1.20 eV without spin–orbit coupling. A narrow gap or an overlap can change much with the method, and these results with it. r²SCAN puts empty f bands too low and filled ones too high, so these results would be unreliable if the narrow f bands of La lay near a band edge, which this calculation doesn't tell.", "Within 0.3 eV of their top, the valence bands have maxima at a point near k = (0.23, 0.5, −0.02) (2 valleys), at a point near k = (0.07, 0.5, −0.27) (2 valleys, 0.02 eV lower), at the zone-boundary point k = (0.5, 0, 0) (one valley, 0.09 eV lower), at the zone-boundary point k = (0, 0, 0.5) (one valley, 0.09 eV lower) and further off at other points. Here k is in the reciprocal axes of the conventional cell. Valleys with a barrier of under 15 meV between them count as one.", "BoltzTraP2 interpolated the bands from 704 k-points that symmetry leaves distinct, and misses further points in and around the overlap by about 16 meV.", "If the real crystal has a gap, even HSE06 may leave it too narrow or closed, since the structure was relaxed without one, which can move the bonds that set it.", "The undoped values hang on the overlap, and the coefficient above all on the assumption that electrons and holes have the same relaxation time.", "No doping that was calculated gives the coefficient the carriers' own sign, so they have no power factor."]}, "run_times": {"this_property": ["r²SCAN single point (16 atoms, 3×3×3 k-mesh): 20 s on 4 vCPUs (Intel Xeon).", "r²SCAN single point (16 atoms, 192 k-points): 8 s on 16 vCPUs (AMD EPYC).", "r²SCAN single point with band energies (16 atoms, 5×5×5 k-mesh, bands at 158 k-points): 35 s on 16 vCPUs (Intel Xeon).", "r²SCAN+SOC single point with band energies, 6 runs (16 atoms, 120 k-points): from 52 s (bands at 132 k-points) to 3.4 min (bands at 182 k-points) on 16 vCPUs, summing to 12 min.", "BoltzTraP2, band interpolation and Boltzmann transport (16 atoms, 20 bands, 704 irreducible k-points): 15 s on 4 vCPUs (AMD EPYC).", "BoltzTraP2, band interpolation and search for valleys (16 atoms, 20 bands, 704 irreducible k-points): 11 s on 4 vCPUs (AMD EPYC).", "Together these used 3.4 vCPU-hours."]}}